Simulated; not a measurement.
{"material": "amorphous Zr₇₂Al₂₈ oxide", "family": "amorphous high-κ oxides", "design": {"base": "Zr", "second": "Al", "second_percent": 28, "third": null, "third_percent": 0, "fourth": null, "fourth_percent": 0, "nitrogen": 0}, "nominal_atomic_percent": {"Al": 9.79, "O": 65.03, "Zr": 25.17}, "method": "One cell of this glass, which learned potentials quenched from the melt and DFT then relaxed. One cell's values scatter about the glass's. Springs kept the hot anions from pairing. So fast a quench leaves more disorder than a real glass has, and the composition may really crystallise or unmix. VASP then calculated the cells in r²SCAN+rVV10 at one k-point, without spin. A cell counts as relaxed if no force is over 0.15 eV/Å. A learned potential proposes how the ions follow a strain or a field, and directions in which it slides are pinned. That can leave one cell's modulus a fifth too high. The moduli are Voigt's averages, an upper bound. Neighbours are counted within 1.32 times the cation's usual distance to its three nearest anions, and their means are over the cations. The mean bond length averages each kind of bond's median. The formation energy is from the elements' crystals and molecules, whose runs had their own cutoff and k-meshes, with no correction. The electrons' responses are plain r²SCAN's. The spectrum is of independent electrons on a finer mesh, with the empty bands raised by HSE06's shift. Tauc's line is fitted where α is 30,000 to 200,000 per cm, and no gap is given where it ends well below the cells' lowest transitions. The index is at 633 nm, from ε∞ in a finite field, with that spectrum's dispersion.", "check_against_measurements": {"summary": "Against measurements on dense films and bulk glasses of oxides and oxynitrides, this method's mean error, and its root-mean-square error in a change, were: density 1% low and 5% (45 cases); Young's modulus 18% low and 21% (29 cases); index 1% high and 3% (34 cases); dielectric constant κ 3% low and 37% (76 cases); Tauc gap 13% low and 23% (31 cases, and 1 with no value). Over amorphous materials of all sorts, they were 1% high and 2% for 50 bond lengths, and 1% high and 13% for 53 coordination numbers. No formation energy or thermal conductivity was compared.", "properties": {"density": {"bar": "met", "least_change_taken_as_resolved": "12%"}, "Young's modulus": {"bar": "missed, with an error in a change of 21% (23% among films), against a bar of 11% and 64% for predicting no change", "least_change_taken_as_resolved": "26%"}, "refractive index": {"bar": "missed, with an error in a change of 4.1% among films, against a bar of 3.5% and 19% for predicting no change", "least_change_taken_as_resolved": "7%"}, "dielectric constant κ": {"bar": "missed, with an error in a change of 37% (45% among films), against a bar of 15% and 90% for predicting no change", "least_change_taken_as_resolved": "57%"}, "Tauc gap": {"bar": "missed, with an error in a change of 23%, against a bar of 9% and 39% for predicting no change", "least_change_taken_as_resolved": "26%"}, "mean bond length": {"bar": "missed, with an error in a change of 2.7% among films, against a bar of 2% and 22% for predicting no change", "least_change_taken_as_resolved": "4%"}, "mean coordination number": {"bar": "missed, with an error in a change of 13% (15% among films), against a bar of 10% and 69% for predicting no change", "least_change_taken_as_resolved": "17%"}}}, "known_limit": "In the comparison with measurements, five of nine films with much La or Zr had a calculated κ of 1.6 to 1.8 times the measured one, though two of LaLuO₃ had a third too little. So a rise in κ that comes from adding either may not be real.", "atoms_in_the_cell": {"Al": 10, "O": 67, "Zr": 26}, "density_g_per_cm3": 4.889, "youngs_modulus_gpa": 129.622, "mean_coordination": 5.861, "mean_bond_length_angstrom": 2.052, "formation_energy_ev_per_atom": -3.527, "static_dielectric_constant": 21.438, "refractive_index": 2.06, "tauc_gap_ev": 5.231, "bulk_modulus_gpa": 123.862, "shear_modulus_gpa": 48.892, "electronic_dielectric_constant": 4.114, "hse06_gap_between_levels_at_gamma_ev": 5.003, "failures": [], "structure_from_the_learned_potential": {"cubic_cell_side_angstrom": 10.806, "positions_angstrom": {"Al": [[6.138, 10.241, 6.457], [4.408, 9.338, 2.234], [0.536, 1.834, 5.605], [5.206, 2.312, 10.118], [6.307, 8.222, 8.628], [1.559, 0.238, 7.335], [10.375, 8.233, 9.846], [3.54, 3.551, 3.073], [10.077, 7.446, 4.358], [0.111, 8.724, 1.863]], "O": [[10.716, 0.388, 6.486], [3.763, 1.842, 2.7], [3.709, 8.004, 3.322], [5.375, 4.093, 10.494], [3.122, 9.972, 1.209], [0.974, 7.183, 3.604], [3.476, 10.403, 3.768], [9.09, 7.141, 10.401], [5.877, 2.21, 8.457], [1.779, 1.199, 0.537], [0.995, 7.497, 0.96], [8.288, 4.348, 10.777], [6.57, 2.081, 0.539], [8.502, 0.918, 9.766], [7.782, 0.141, 6.997], [6.632, 6.674, 9.741], [10.146, 5.934, 5.285], [5.081, 8.706, 5.866], [4.291, 4.229, 7.244], [4.122, 3.164, 4.981], [4.758, 7.203, 8.199], [3.024, 5.304, 9.522], [3.316, 0.216, 8.013], [4.947, 0.514, 10.428], [0.886, 1.641, 3.874], [8.991, 0.374, 3.706], [1.467, 4.927, 6.738], [5.101, 4.411, 2.746], [6.618, 10.391, 4.738], [6.435, 2.471, 3.542], [1.006, 9.74, 3.016], [6.529, 7.821, 3.501], [2.558, 3.754, 1.546], [7.537, 5.419, 5.067], [10.108, 1.751, 1.412], [2.626, 7.221, 6.145], [0.762, 5.118, 0.246], [8.469, 3.53, 2.407], [3.47, 2.396, 9.424], [10.573, 9.594, 0.288], [5.322, 8.117, 1.227], [7.403, 8.139, 7.213], [8.965, 3.531, 8.135], [3.054, 8.816, 9.508], [5.82, 10.536, 2.307], [7.991, 9.577, 1.353], [1.049, 0.215, 9.033], [5.049, 5.92, 4.925], [0.873, 7.297, 8.976], [2.234, 9.772, 6.252], [7.361, 2.983, 6.121], [9.83, 9.083, 8.408], [5.072, 0.902, 6.088], [3.303, 6.286, 1.305], [1.968, 1.908, 6.628], [8.536, 8.374, 5.028], [10.004, 2.952, 5.345], [6.763, 5.94, 1.606], [0.122, 8.367, 5.73], [6.902, 9.136, 10.017], [6.866, 5.125, 7.786], [0.235, 2.828, 10.057], [5.49, 9.741, 8.044], [9.616, 5.97, 7.712], [0.012, 4.308, 2.613], [2.647, 4.936, 3.824], [9.505, 8.097, 2.75]], "Zr": [[1.445, 5.675, 2.244], [9.632, 2.165, 3.378], [4.95, 6.531, 2.593], [6.723, 3.855, 1.497], [10.03, 3.814, 0.829], [5.189, 0.914, 3.957], [7.336, 7.673, 0.68], [2.171, 8.714, 4.483], [5.107, 5.283, 8.84], [6.083, 3.938, 4.894], [6.599, 7.322, 5.458], [2.431, 7.071, 10.379], [7.833, 9.548, 3.377], [2.119, 3.607, 10.447], [0.58, 6.673, 6.962], [2.998, 0.03, 10.122], [2.116, 0.626, 2.481], [9.31, 9.566, 6.667], [3.735, 8.903, 7.427], [8.31, 5.521, 9.142], [7.763, 1.964, 7.921], [3.957, 2.107, 7.219], [8.978, 4.527, 6.235], [6.873, 0.055, 0.26], [3.164, 5.232, 5.766], [10.485, 0.802, 10.389]]}}, "structure_relaxed_by_dft": {"cubic_cell_side_angstrom": 10.805, "positions_angstrom": {"Al": [[6.13, 10.25, 6.451], [4.396, 9.342, 2.24], [0.537, 1.854, 5.621], [5.215, 2.307, 10.115], [6.305, 8.213, 8.62], [1.562, 0.242, 7.335], [10.364, 8.23, 9.845], [3.534, 3.555, 3.089], [10.079, 7.456, 4.361], [0.124, 8.724, 1.859]], "O": [[10.711, 0.407, 6.498], [3.764, 1.848, 2.709], [3.706, 8.007, 3.322], [5.38, 4.086, 10.495], [3.114, 9.978, 1.208], [0.973, 7.19, 3.614], [3.477, 10.4, 3.751], [9.085, 7.136, 10.408], [5.88, 2.208, 8.453], [1.8, 1.228, 0.521], [0.997, 7.481, 0.97], [8.288, 4.327, 10.767], [6.559, 2.076, 0.549], [8.498, 0.916, 9.766], [7.774, 0.141, 6.99], [6.627, 6.664, 9.737], [10.131, 5.95, 5.297], [5.073, 8.703, 5.859], [4.315, 4.229, 7.225], [4.089, 3.19, 4.97], [4.76, 7.194, 8.205], [3.036, 5.288, 9.529], [3.327, 0.209, 8.004], [4.95, 0.511, 10.413], [0.893, 1.652, 3.889], [8.996, 0.377, 3.723], [1.464, 4.938, 6.738], [5.091, 4.408, 2.754], [6.613, 10.366, 4.735], [6.438, 2.474, 3.562], [1.004, 9.754, 3.009], [6.545, 7.815, 3.483], [2.545, 3.745, 1.568], [7.525, 5.413, 5.05], [10.126, 1.727, 1.42], [2.623, 7.231, 6.159], [0.772, 5.101, 0.244], [8.477, 3.506, 2.381], [3.485, 2.398, 9.413], [10.577, 9.585, 0.286], [5.305, 8.117, 1.231], [7.403, 8.124, 7.208], [8.989, 3.528, 8.128], [3.058, 8.803, 9.506], [5.813, 10.534, 2.298], [7.984, 9.566, 1.347], [1.062, 0.208, 9.035], [5.039, 5.936, 4.931], [0.868, 7.301, 8.988], [2.23, 9.782, 6.246], [7.359, 2.981, 6.126], [9.831, 9.096, 8.414], [5.072, 0.908, 6.074], [3.3, 6.273, 1.308], [1.97, 1.916, 6.641], [8.546, 8.379, 5.024], [10.003, 2.966, 5.353], [6.749, 5.934, 1.597], [0.125, 8.379, 5.732], [6.893, 9.125, 10.01], [6.886, 5.117, 7.768], [0.225, 2.814, 10.05], [5.49, 9.734, 8.037], [9.622, 5.976, 7.724], [0.008, 4.298, 2.621], [2.646, 4.958, 3.819], [9.514, 8.105, 2.748]], "Zr": [[1.432, 5.671, 2.245], [9.638, 2.18, 3.386], [4.936, 6.528, 2.597], [6.712, 3.858, 1.497], [10.027, 3.795, 0.825], [5.196, 0.905, 3.945], [7.319, 7.672, 0.681], [2.167, 8.725, 4.478], [5.112, 5.278, 8.839], [6.073, 3.946, 4.914], [6.595, 7.328, 5.444], [2.435, 7.054, 10.377], [7.853, 9.55, 3.376], [2.12, 3.573, 10.465], [0.583, 6.688, 6.968], [3.003, 0.017, 10.118], [2.111, 0.651, 2.471], [9.304, 9.573, 6.663], [3.728, 8.898, 7.425], [8.316, 5.521, 9.146], [7.772, 1.967, 7.912], [3.963, 2.109, 7.228], [8.969, 4.541, 6.246], [6.872, 0.05, 0.246], [3.165, 5.233, 5.761], [10.479, 0.796, 10.383]]}}, "run_times": ["melt and quench on the learned potential PET-MAD-S 1.6 (with VASP's single points, to correct its pressure), 6 runs (100 to 103 atoms): 6,011 to 6,488 s each on 4 vCPUs (AMD EPYC).", "r²SCAN+rVV10 relaxation in VASP, 6 runs (100 to 103 atoms): 205 to 713 s each on 16 vCPUs (AMD EPYC, Intel Xeon).", "r²SCAN response to a field in VASP, 4 runs (100 to 103 atoms): 906 to 3,509 s each on 16 vCPUs (AMD EPYC, Intel Xeon).", "r²SCAN+rVV10 force constants in VASP, 4 runs (100 to 103 atoms): 603 to 879 s each on 16 vCPUs (AMD EPYC, Intel Xeon).", "r²SCAN+rVV10 elastic constants in VASP, 6 runs (100 to 103 atoms): 735 to 1,080 s each on 16 vCPUs (AMD EPYC, Intel Xeon).", "HSE06 levels in VASP, 4 runs (100 to 103 atoms): 211 to 281 s each on 16 vCPUs (AMD EPYC, Intel Xeon).", "r²SCAN optical spectrum in VASP, 4 runs (100 to 103 atoms): 717 to 1,150 s each on 16 vCPUs (AMD EPYC)."]}